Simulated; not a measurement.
{"what": "The least recoil energy that knocks Cl off a surface, as in sputtering and in the ion step of plasma atomic layer etching", "surface": "bare Cu(110), then modified (added Cl: 6 in the cell, or 8.4 per nm²)", "kick": "It's given to the Cl atom, along the outward normal.", "series": "Other records change the material, its ending, the modifier, its coverage, the kicked atoms or the angle.", "method": "Born–Oppenheimer molecular dynamics in plane-wave PAW DFT, with r²SCAN in VASP, a cutoff of 400 eV and no dipole correction. It has a shifted 2×2 mesh, Gaussian smearing of 0.2 eV, whose free energy it follows, and the PAW files Cl and Cu.", "search": "The kicked atoms are given one common velocity, and the rest start still, at 0 K. Velocity Verlet moves them on VASP's forces, with no thermostat and a time step that keeps each move under about 0.1 Å. As bonds stretch, the electrons are solved again from spin-polarised starts, and a lower state is taken. A trial near the threshold then goes back to about where that state became the lower. The energy that it still gains is added to the outward motion of the kicked atoms and their ligands. A trial ends once the leading atom has turned back, or has come clear, with whatever it carries, by 2.5 Å more than the covalent radii's sum and at least 4 Å, or by 0.8 Å less once it's over the whole slab and pulled by under 0.2 eV/Å. One that does neither in 1.6 ps or 700 steps, or that nears the slab's next image, counts as not leaving. One that is clear counts as leaving if it has energy to spare. That is its kinetic energy along the normal, less the binding that remains and the numerical drift of the total energy, of which a hot molecule, or one with atoms that weren't kicked, is charged only its rise's share. The binding comes from the slab and the fragment calculated apart, each neutral and as it stands. Kicks are tried until one that takes it off and one that doesn't lie within 6%. That assumes that a stronger kick never does less, which can fail where the atom runs into others or can take them with it. Where that seemed likely, a weaker kick was tried too.", "limits": "This is one site and one direction, and counts only the first flight. What leaves is taken to be neutral, and the electrons stay in their lowest state that was found. Their total spin is free to change, which a real flight may be too quick for, and would then cost more. There are no vibrations, which would spread the threshold, and no spin–orbit coupling, which would lower it for a heavy open-shell atom. It isn't the ion energy at which sputtering begins, since an ion passes on only part of its energy, and that has to be turned outwards.", "check_against_measurements": "Three thresholds in r²SCAN were checked against electron-beam damage. A threshold's largest part is the energy to free an atom, which was checked by 24 elements' cohesive energies, without zero-point or spin–orbit terms. In r²SCAN those are a mean of 0.36 eV (6%) off, and the differences between elements 0.51 eV (25%), of which 94% have the right sign. The three thresholds meet the marks that were set beforehand, but those differences miss theirs, of 20%, so a comparison between elemental solids is rough. Its bonds to other elements weren't checked.", "slab": "Cu₆₄Cl₆, over 72 Å². The slab was cut from the bulk crystal, with 8 atomic layers. The lowest 3 are held at the bulk's places. The modified layer is the lowest, in r²SCAN+rVV10 in our DFT code, of those that learned potentials proposed after 7,550 trial structures. A plasma leaves a layer that is less ordered, and often thicker. Its lattice is r²SCAN+rVV10's, from our DFT code. Its free atoms were relaxed in r²SCAN in VASP, to a largest force of 0.03 eV/Å.", "threshold_in_r²SCAN": {"eV": 3.86, "between_eV": [3.802, 4.011], "found": "where the spare energy vanishes, by interpolation", "the_Cl_leaves_just_above_it_as": "Cl", "ratio_to_the_frozen_removal_energy": 1.1}, "the_kicked_atoms": {"about": "In r²SCAN, before the kick. Bonds are judged by distance, up to 1.25 times the covalent radii's sum, but none is counted between a compound's cations, and only one for an H on a non-metal. Bader's charges scatter by about 0.1 e between like atoms.", "kicked_mass_Da": 35.5, "depth_of_the_Cl_under_the_highest_atom_Å": 0.0, "bonds_to_the_rest_Å": {"Cl–Cu": [2.21, 2.21]}, "Bader_charges_e": {"the_kicked_Cl": -0.49, "mean_of_the_atoms_that_hold_it": {"Cu": 0.3}}}, "frozen_removal_energy": {"about": "The energy to take the kicked atoms far away with every atom frozen, theirs and the slab's, as single points on the r²SCAN structure. The slab and the free atoms are each neutral, and each the lowest that a few starting spins led to. The other methods start from r²SCAN's electronic states, and only rVV10 has long-range dispersion. Nothing relaxes, so it's more than a desorption energy.", "eV": {"r²SCAN": 3.5, "r²SCAN+rVV10": 3.7, "PBEsol": 3.72, "RPBE": 2.86}, "the_methods": "agree that it costs energy", "spread_eV": 0.86, "spread_%_of_r²SCAN's": 24.5, "moments_in_r²SCAN_μB": {"free Cl": 1, "the slab that is left": 0.0}}, "trials_in_r²SCAN": [{"kick_eV": 3.802, "outcome": "Cl comes clear, but would fall back", "after_fs": 154, "steps_calculated": 43, "highest_rise_Å": 3.11, "kinetic_energy_along_the_normal_eV": 0.13, "binding_that_remains_eV": 0.28, "spare_eV": -0.06, "drift_of_the_total_energy_%_of_the_kick": -2.4}, {"kick_eV": 4.011, "outcome": "Cl leaves", "after_fs": 82, "steps_calculated": 28, "highest_rise_Å": 2.43, "kinetic_energy_along_the_normal_eV": 0.64, "binding_that_remains_eV": 0.52, "spare_eV": 0.15, "drift_of_the_total_energy_%_of_the_kick": -0.9}, {"kick_eV": 5.199, "outcome": "Cl leaves", "after_fs": 73, "steps_calculated": 32, "highest_rise_Å": 2.83, "kinetic_energy_along_the_normal_eV": 1.83, "binding_that_remains_eV": 0.44, "spare_eV": 1.45, "gained_by_changes_of_spin_state_eV": 0.06, "drift_of_the_total_energy_%_of_the_kick": -1.2}], "the_slowest_flight_that_left": {"about": "In r²SCAN, after the kick of 4.011 eV. The rise, the kinetic energy and the pull are along the normal, for the centre of mass of the kicked atoms with any ligands that hung on them, less any that have broken away. Their moment is that within the PAW spheres, which hold only part of it.", "columns": ["fs", "rise_Å", "kinetic_energy_eV", "the_cell's_potential_energy_eV", "pull_back_eV_per_Å", "moment_μB"], "rows": [[13.13, 0.58, 3.09, 0.9, 2.22, 0.0], [24.88, 1.03, 2.17, 1.76, 1.93, 0.0], [42.28, 1.56, 1.34, 2.51, 1.28, 0.0], [64.49, 2.08, 0.82, 3.01, 0.74, 0.0]], "hardest_pull_eV_per_Å": 2.22, "at_a_rise_of_Å": 0.58, "as_Cl_comes_clear": {"angle_from_the_normal_deg": 0, "kinetic_energy_of_its_sideways_motion_eV": 0.0, "kinetic_energy_of_the_slab_eV": 0.14, "largest_move_of_an_atom_of_the_slab_Å": 0.25}}, "least_energy_of_a_particle_that_could_give_the_kick": {"about": "By the kinematics of one elastic head-on collision, from the r²SCAN threshold. They hold only for one direct hit from behind the atom, as by an electron that has crossed a thin foil, and aren't thresholds for a plasma's ions.", "an_ion_eV": {"He": 10.6, "Ne": 4.18, "Ar": 3.88, "Kr": 4.62, "Xe": 5.77}, "an_electron_keV": 59.0}, "tests_of_the_method": {"The frozen removal energy in r²SCAN on a Γ-centred 3×5 mesh": {"eV": 3.51, "difference_eV": 0.01, "difference_%": 0.3}}, "structure": {"about": "In Å, with atoms counted from 0.", "cell": [[10.07, 0.0, 0.0], [0.0, 7.121, 0.0], [0.0, 0.0, 24.6]], "symbols": ["Cu", "Cu", "Cu", "Cu", "Cu", "Cu", "Cu", "Cu", "Cu", "Cu", "Cu", "Cu", "Cu", "Cu", "Cu", "Cu", "Cu", "Cu", "Cu", "Cu", "Cu", "Cu", "Cu", "Cu", "Cu", "Cu", "Cu", "Cu", "Cu", "Cu", "Cu", "Cu", "Cu", "Cu", "Cu", "Cu", "Cu", "Cu", "Cu", "Cu", "Cu", "Cu", "Cu", "Cu", "Cu", "Cu", "Cu", "Cu", "Cu", "Cu", "Cu", "Cu", "Cu", "Cu", "Cu", "Cu", "Cu", "Cu", "Cu", "Cu", "Cu", "Cu", "Cu", "Cu", "Cl", "Cl", "Cl", "Cl", "Cl", "Cl"], "positions": [[1.259, 1.78, 2.0], [1.259, 5.34, 2.0], [3.776, 1.78, 2.0], [3.776, 5.34, 2.0], [6.294, 1.78, 2.0], [6.294, 5.34, 2.0], [8.811, 1.78, 2.0], [8.811, 5.34, 2.0], [2.518, 3.56, 3.259], [2.518, 0.0, 3.259], [5.035, 3.56, 3.259], [5.035, 0.0, 3.259], [7.552, 3.56, 3.259], [7.552, 0.0, 3.259], [0.0, 3.56, 3.259], [0.0, 0.0, 3.259], [3.776, 5.34, 4.518], [3.776, 1.78, 4.518], [6.294, 5.34, 4.518], [6.294, 1.78, 4.518], [8.811, 5.34, 4.518], [8.811, 1.78, 4.518], [1.259, 5.34, 4.518], [1.259, 1.78, 4.518], [5.033, 0.0, 5.793], [5.033, 3.56, 5.793], [7.555, 0.0, 5.793], [7.555, 3.56, 5.793], [-0.001, 0.0, 5.796], [-0.001, 3.56, 5.796], [2.518, 0.0, 5.795], [2.518, 3.56, 5.796], [6.293, 1.78, 7.037], [6.294, 5.34, 7.037], [8.806, 1.78, 7.057], [8.806, 5.34, 7.055], [1.258, 1.78, 7.055], [1.258, 5.34, 7.055], [3.78, 1.78, 7.053], [3.78, 5.34, 7.055], [7.532, 3.56, 8.348], [7.532, 0.001, 8.347], [-0.019, 3.56, 8.354], [-0.019, 0.001, 8.354], [2.534, 3.561, 8.353], [2.534, -0.001, 8.352], [5.052, 3.561, 8.346], [5.052, -0.001, 8.347], [8.822, 5.341, 9.586], [8.822, 1.78, 9.59], [1.256, 5.341, 9.579], [1.26, 1.78, 9.579], [3.765, 5.34, 9.589], [3.763, 1.78, 9.585], [6.293, 5.34, 9.583], [6.292, 1.78, 9.583], [0.007, -0.001, 10.875], [0.007, 3.562, 10.874], [2.509, 0.002, 10.872], [2.509, 3.559, 10.872], [5.033, 0.004, 10.871], [5.034, 3.556, 10.87], [7.552, -0.003, 10.87], [7.552, 3.564, 10.87], [-2.026, -1.78, 12.278], [-1.939, 1.78, 12.246], [1.26, 3.56, 12.694], [4.467, 5.339, 12.248], [4.557, 1.779, 12.281], [1.261, -0.002, 12.695]], "held_atoms": [0, 1, 2, 3, 4, 5, 6, 7, 8, 9, 10, 11, 12, 13, 14, 15, 16, 17, 18, 19, 20, 21, 22, 23], "kicked_atoms": [66], "direction_of_the_kick": [0, 0, 1], "moves_of_over_0.2_Å_by_the_end_of_the_trial_at_4.011_eV": {"Cu 57": [0.09, 0.0, 0.23], "Cu 59": [-0.09, 0.0, 0.23], "Cl 66": [0.0, 0.0, 2.43]}}, "run_times": ["r²SCAN relaxation in VASP (70 atoms): 1,196 s on 32 vCPUs (AMD EPYC).", "single point in VASP (r²SCAN), 7 runs (69 to 70 atoms): 216 to 1,316 s each on 32 vCPUs (AMD EPYC, Intel Xeon).", "single points of a free atom or molecule in VASP, in several spin states (r²SCAN) (1 atoms): 31 s on 16 vCPUs (AMD EPYC).", "a leg of a r²SCAN trajectory in VASP, 5 runs (70 atoms): 1,735 to 11,607 s each on 32 vCPUs (AMD EPYC, Intel Xeon).", "single points in VASP (r²SCAN, r²SCAN+rVV10, PBEsol, RPBE), 2 runs (69 to 70 atoms): 448 to 536 s each on 32 vCPUs (AMD EPYC, Intel Xeon).", "single points of a free atom or molecule in VASP, in several spin states (r²SCAN, r²SCAN+rVV10, PBEsol, RPBE) (1 atoms): 41 s on 16 vCPUs (AMD EPYC).", "r²SCAN single point in VASP, with Bader's charges by critic2 (70 atoms): 296 s on 32 vCPUs (AMD EPYC)."]}